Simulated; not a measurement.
{"fragment": "SiH(CH3)2", "formula": "SiC2H7", "face": "Pt(111)", "about": "Part of a network of reactions for the thermal atomic layer deposition of Pt on itself. The slab was cut from the crystal at rev-vdW-DF2's lattice (a = 3.954 Å), and is 6.8 Å thick, with its lowest 50% of atoms held. In rev-vdW-DF2's tests of this slab with Cl, CO and an adatom, a finer k-mesh than the energies' moved an energy of adsorption by up to 0.02 eV (1.5%), a wider cell (where the site was the same) by 0.03 eV (1.7%), and more held layers by 0.04 eV (2.7%), where the percentages are of those energies' mean size.", "method": "Plane-wave PAW DFT. rev-vdW-DF2 made the structures and vibrations, from starts that learned potentials proposed, and r²SCAN+rVV10, optB88-vdW and RPBE are single points on those structures. optB88-vdW is close kin to rev-vdW-DF2, so their agreement shows little, and RPBE has no dispersion, so it binds large fragments too weakly. A star marks what is adsorbed. Each fragment is alone in its cell on a clean face, where a film that grows is crowded and rough. Energies are electronic, with no zero-point energy unless they say so. The slab is Pt76, with its lowest 38 atoms held, in a cell of 1.29 nm² by 25 Å, with a dipole correction. Its k-mesh is 2×2 shifted for structures and 3×3 shifted for energies, which are extrapolated from a Gaussian smearing of 0.2 eV. Each energy had a search for lower electronic states. rev-vdW-DF2's also tested for a magnet, and the other methods have spin only where it found one. Free molecules and solids were relaxed in rev-vdW-DF2 too, in cells and meshes of their own, and each method has one cutoff for them and the slab. Atoms count as bonded within 1.22 times the sum of their covalent radii plus 0.1 Å, and hollows of different stacking aren't told apart. Wavenumbers are with the slab held still, so by the reduced mass the stretch of a bond to one of its atoms is too low, by up to about half where that atom is much the lighter.", "search": "The learned potential PET-MAD relaxed 112 starts, which were made by docking it at random sites. It then tried 64 changes to the lowest. Another learned potential relaxed 144 more starts. DFT relaxed 2 of the proposed structures.", "known_errors": ["Against 9 binding energies of H, O and small molecules on Ru, Rh and Ir, derived from measurements, the mean absolute error was 0.33 eV (29% of the mean size) in rev-vdW-DF2, 0.49 (43%) in r²SCAN+rVV10, 0.33 (29%) in optB88-vdW and 0.29 (25%) in RPBE. In rev-vdW-DF2, all of them were too strong. RPBE's error is mostly that of NH₃ and two alkanes, which it binds too weakly or not at all. In rev-vdW-DF2, 7 differences between them of over 0.2 eV (0.61 on average) were 25% off, and 100% had the right sign. So rev-vdW-DF2 missed our pass mark (0.2 eV and 25%, with differences under 50% off and 85% right in sign). Trends between faces are barely tested. No measured case had a halogen, a precursor or a large ligand, or was on Mo or a compound.", "A random 75 early fragments were searched again, about three times as hard and from another seed. In rev-vdW-DF2 that found a state over 0.1 eV lower (3% of a mean formation energy) in 6 of them, by at most 0.8 eV. The larger ones among them had had about 50 to 65 starts on PET-MAD, where later ones have 112."], "first_starts_that_became_something_else_on_PET-MAD": {"Si(CH3)2* + H*": 97}, "formation_energy_eV": {"reaction": "2 CH4(g) + SiH4(g) → SiH(CH3)2* + 2.5 H2(g)", "rev-vdW-DF2": -1.03, "r²SCAN+rVV10": -1.22, "optB88-vdW": -1.08, "RPBE": 0.0, "range": "1.22 eV, 147% of their mean size (0.19 eV without RPBE)", "signs": "too near zero to tell"}, "in_rev-vdW-DF2": {"bonded": "Si to 1 Pt", "bonds_to_the_slab_Å": {"Si5–Pt(s)": [2.36]}, "own_bonds_Å": {"C1–Si5": 1.88, "Si5–H6": 1.5, "Si5–C7": 1.88}, "bader_charge_e": 0.6, "bader_charges_e": {"C1": -0.71, "Si5": 2.56, "C7": -0.71}, "work_function_eV": {"clean": 5.95, "with_it": 5.51}, "d_band_centre_of_the_bonded_atoms_when_clean_eV": -2.18, "largest_move_of_a_slab_atom_Å": 0.17, "wavenumbers_cm-1": "34 44 47 149 158 182 195 214 292 592 626 635 666 725 815 841 861 1220 1227 1380 1384 1389 1397 2073 2916 2917 2990 2992 3003 3006", "structure_Å": "C1 0.00 0.00 3.26; H2 -1.04 0.02 2.89; H3 -0.02 -0.12 4.36; H4 0.46 0.97 3.02; Si5 0.97 -1.43 2.52; H6 0.27 -2.72 2.85; C7 2.70 -1.48 3.26; H8 3.26 -0.55 3.05; H9 2.61 -1.59 4.35; H10 3.29 -2.33 2.87; Pt(s) 1.06 -1.29 0.17"}, "doubts": ["Some of these results are doubtful; see the notes after them."], "notes_on_the_results": {"doubts": ["In DFT 1 of its 2 starts didn't stay whole, and the lowest of those became Si(CH3)2* + H*, so this minimum may be a high and short-lived one, whose energy is no guide to how strongly the face binds it."]}, "run_times": ["a search for a fragment's poses with the learned potential PET-MAD (86 atoms): 521 s on 16 vCPUs (Intel Xeon).", "relaxations with a learned potential, and not DFT (86 atoms): 28 s on one shared H100.", "rev-vdW-DF2 relaxation of a slab, 3 runs (76 to 86 atoms): 85 to 826 s each on 16 vCPUs (AMD EPYC, Intel Xeon).", "rev-vdW-DF2 single point on a slab, with a search for lower electronic states, 3 runs (76 to 86 atoms): 26 to 563 s each on 16 vCPUs (AMD EPYC).", "r²SCAN+rVV10 single point on a slab, with a search for lower electronic states, 2 runs (76 to 86 atoms): 201 to 442 s each on 16 vCPUs (AMD EPYC, Intel Xeon).", "optB88-vdW single point on a slab, with a search for lower electronic states, 2 runs (76 to 86 atoms): 106 to 131 s each on 16 vCPUs (AMD EPYC).", "RPBE single point on a slab, with a search for lower electronic states, 2 runs (76 to 86 atoms): 66 to 88 s each on 16 vCPUs (AMD EPYC, Intel Xeon).", "rev-vdW-DF2 force constants of an adsorbate by finite differences in the DFT code, 2 runs (86 atoms): 825 to 906 s each on 16 vCPUs (AMD EPYC, Intel Xeon)."]}